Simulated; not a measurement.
{"film": "amorphous Ga–Zn oxide (Ga:Zn = 2:1)", "defect": "one H in an oxygen vacancy", "series": "Single H atoms in oxygen vacancies in amorphous Ga–Zn oxide (Ga:Zn = 2:1), from site to site", "method": "Plane-wave PAW DFT in our DFT code, at the one k-point (¼, ¼, ¼) and at the film's own fixed lattice. r²SCAN found the structures, with the middle of a smooth cutoff at 330 eV in the searches and then at 540 eV. HSE06, DD-PBE0 and HISS are single points at those structures, at 510 eV. DD-PBE0 has 1/ε∞ = 0.313 of exact exchange, by the film's calculated ε∞, and HISS is a double range-separated hybrid. An even number of electrons was relaxed without spin, and then tested for a lower magnetic state in r²SCAN, but in the hybrids only at saddles with a narrow gap. \"HSE06, relaxed\" is no single point, but has each structure converged again in HSE06. At each charge DFT relaxed starting structures about the site, and for a full shell that stayed there a learned potential proposed more. The lowest form at the site was taken, which needn't be the lowest in the cell. Where hops were searched, it then settled, step by step, into any lower minimum that it reaches with its electrons kept, either over less than 0.2 eV or, if that minimum is no hop away, by a way no higher than its lowest hop. Values are for the settled form unless they say otherwise. Only forms with the H on metal were searched, and a hydroxyl beside trapped electrons may lie lower. Further electrons count as the defect's if a metal within 4.2 Å of the H has a good share of them, so their trap may be a new bond beside it. Some starts at −1 moved metals or an O by 1 to 3 Å to make room for one, and how fast such a form arises is unknown. The learned potential followed up only the first round of those starts, and only where that gave a new or lower form. A formation energy has the Fermi level at the conduction edge, counts O from ½O₂ and H from ½H₂ at rest, and has Kumagai and Oba's correction for a charge's images. A level (q/q′) is the Fermi level at which those charges tie. Levels are counted from the same method's conduction edge in the perfect cell, with its atoms at rest, so a negative one is in the gap and a positive one in the band. That edge is at Γ, from a 2×2×2 mesh. Electrons that spread over more than a quarter of the atoms are the band's, and give no value. Atoms' shares and charges, lengths and harmonic wavenumbers are r²SCAN's. A free energy adds the ideal gas and three modes for each atom that comes or goes, and no other change in the film's vibrations or edges. To see whether the glass itself had relaxed, each full shell's form was undone, with any missing O put back in the best of up to 25 holes. A form one hop away wasn't, and may include such a gain. It's the end of one of the lowest few hops, and others may end lower. In, Ga and Zn count as bonded to O within 2.65, 2.35 and 2.5 Å, and to H within 2.45, 2.2 and 2.25. A bond to O is broken or made if it passes that by 0.15 Å on both sides. Coordinates are in Å from the O, the vacant site, the H or the middle of two H.", "film's_making": "The film is modelled by 8 cubic, periodic and stoichiometric cells of 168 atoms, with no surface and no hydrogen of their own. A learned potential cooled each from a melt, at 10 K/ps from 1,900 to 700 K, at no pressure. r²SCAN relaxed the cells to zero pressure, though a cube keeps a shear stress of about 1 GPa, and aged them: it put a vacancy (neutral, and +2) or a proton at each O, or a hydride beside each metal atom, relaxed, undid that and relaxed again, and kept any form that was over 0.04 eV lower with no O–O or metal–metal bond. A wider search can still find lower ones. A sputtered or ALD film isn't made so, and its structure may differ.", "known_errors": "At 34 sites r²SCAN's search was repeated with twice the effort and another seed. Of their 60 forms, 49 kept their energy within 0.05 eV. Seven came out lower, by up to 0.4 eV (about 30% of r²SCAN's gap), and four higher, by up to 0.75. Forms in five compositions were relaxed again in cells eight times as large, in r²SCAN at the lower cutoff and with no new search. Some bare vacancies then gave their electrons to the band, and fell by 0.4 to 1.5 eV (30% of r²SCAN's gap or more), so the small cell can hold forms that a film wouldn't. They were all three neutral ones whose filled level lay within 0.3 eV of the conduction edge, three of 13 from there to 0.7, and seven of nine at +1 within 0.6, but none of 13 deeper forms. With electrons kept at the defect, 39 levels moved by 0.05 eV (root mean square; 4% of that gap), and 81 formation energies by 0.06, but 20 others, in which more than five atoms move over 0.5 Å, by 0.18 (15%). At the same structures, 16 r²SCAN levels differed in VASP by 0.04 eV, and 40 formation energies by 0.07 (root mean squares; 3 and 5% of the gap). From each method's conduction edge, 29 levels lay on average 0.57 eV higher in r²SCAN than in the RPA with G₀W₀'s edge, and 0.40 higher in HSE06 (19 and 14% of G₀W₀'s gap). DD-PBE0's and HISS's differed from the RPA's by 2 and 5% of it (root mean squares), though their gaps are 17% wider. Those tests were made before starts that rearrange the film were added at −1. With about twice the starts, that form's energy then stayed within 0.05 eV at 11 of 16 sites, fell at two, by up to 0.7 eV (about half of r²SCAN's gap), and rose at three, by up to 0.5. In cells eight times as large, 20 forms with two electrons trapped beside one H were relaxed again too. Five of the nine whose filled level lay over r²SCAN's conduction edge or within 0.3 eV of it gave them to the band, but none of 11 deeper ones. With their electrons kept, their levels moved by 0.05 eV (root mean square; 3% of r²SCAN's gap). ", "lab_check": "We found no measured thermodynamic level or formation energy of this defect in an amorphous film, so those and their trends with composition are unchecked. In crystalline ZnO, r²SCAN makes H on an O site a shallow donor, as is observed. Five of hydrogen's harmonic wavenumbers in crystalline ZnO and In₂O₃ were 5.3% from measured ones in r²SCAN (root mean square, with the stretches' anharmonicity taken out), which just misses our bar of 5%. This defect's two were 8% low and 5% high. HSE06's gap of amorphous InGaZnO₄ is 21% under measured ones, and DD-PBE0's and HISS's are 8 to 9% over.", "cell": {"atoms": "Ga48 Zn24 O96", "side_Å": 12.69, "film's_density_g/cm³": 5.08}, "site": "cell 3, site 93 (Ga2Zn2), an O that was chosen at random, apart from its cell's others", "that_O_in_the_perfect_film": {"its_metals_(and_how_many_O_each_has)": "Ga at 1.85 Å (4 O), Ga at 2.03 Å (5 O), Zn at 2.12 Å (5 O), Zn at 2.15 Å (5 O)", "Bader_charge_e": -1.31, "electron's_potential_energy_over_the_mean_at_O_eV": 0.14, "atoms_within_3.5_Å_xyz": "O 0.00 0.00 0.00; Ga -1.14 1.44 -0.13; Ga 0.38 -1.34 -1.48; Zn -0.50 -1.41 1.51; Zn 1.72 1.27 0.27; O -0.36 -2.57 -0.26; O 0.10 2.78 0.13; O 2.09 0.17 1.90; O 0.16 -0.08 -2.91; O 2.25 -1.62 -1.34; O -2.17 1.45 -1.63; O -2.61 1.31 1.17; O -2.96 -1.37 -0.08; O 2.71 1.20 -1.44; O -0.93 -0.33 3.18; O 1.09 -2.68 1.96"}, "cell's_gap_eV": {"r²SCAN": 1.63, "HSE06": 2.83, "DD-PBE0": 4.18, "HISS": 3.8, "HSE06, relaxed": 2.89}, "calculated_static_permittivity_in_the_correction": 10.4, "charges": [{"charge": "+1", "starting_structures": "26", "hydrogen_is": "H on metal", "hydrogen": [{"nearest_O_Å": 2.659, "its_metals": "Ga at 1.60 Å (3 O), Zn at 1.91 Å (3 O)", "Bader_charge_e": -0.44}], "from_the_chosen_site_Å": 1.16, "film's_change": {"furthest_move": "Ga by 1.23 Å", "move_over_0.5_Å": "1 Ga, 1 O and 1 Zn", "bonds_broken": "2 Ga–O and 2 Zn–O", "bonds_made": "1 Ga–O"}, "atoms_within_3.5_Å_xyz": "H 0.00 0.00 0.00; Ga -0.88 1.11 -0.75; Zn 1.83 0.28 0.48; O 1.54 -0.98 1.93; O -0.55 2.66 0.18; O -0.25 -1.05 -2.57; O 2.45 0.15 -1.36; O -2.44 0.48 -1.47; O 0.02 1.79 -2.33; Ga 0.02 -2.53 -1.52; O -0.43 1.16 2.76; O 1.89 2.16 1.16; Zn 1.25 0.29 -2.99; O -0.79 -3.21 -0.03; Zn -0.89 -2.61 1.84; Ga 0.29 2.67 1.95; O -3.14 0.15 1.51; Zn 1.03 3.11 -1.19", "H's_wavenumbers_cm⁻¹": [1757, 837, 690], "formation_energy_eV": {"r²SCAN": 3.35, "HSE06": 3.46, "DD-PBE0": 4.07, "HISS": 4.07, "HSE06, relaxed": 3.48}, "of_which_the_images'_correction_in_r²SCAN_eV": 0.12, "to_add_for_a_free_energy_eV": {"for its O, against 0.2 bar of O₂": {"100 °C": -0.39}, "for its H, against 0.05 bar of H₂": {"100 °C": 0.32}, "note": "Those two gases can't be in equilibrium together. In H₂, water sets a far lower potential for O, which wasn't calculated."}}, {"charge": "0", "starting_structures": "9, of which 5 gave electrons to the conduction band", "hydrogen_is": "H on metal", "hydrogen": [{"nearest_O_Å": 2.453, "its_metals": "Zn at 1.71 Å (3 O), Ga at 1.76 Å (4 O)", "Bader_charge_e": -0.49}], "trapped_electrons": {"of_the_highest_filled_level": "Ga with 3 O has 25% (and gains 0.42 e), Ga with 4 O has 13% (and gains 0.21 e)", "closest_of_those_metals": "Ga–Ga at 2.66 Å, against 3.20 in the perfect film"}, "from_the_chosen_site_Å": 0.47, "film's_change": {"furthest_move": "Ga by 0.69 Å", "move_over_0.5_Å": "1 Ga and 1 O", "bonds_broken": "1 Zn–O", "bonds_made": "1 Zn–O"}, "trapped_electrons'_Kohn–Sham_level_eV": {"r²SCAN": -0.48, "HSE06": -1.1, "DD-PBE0": -2.25, "HISS": -1.68, "HSE06, relaxed": -1.13}, "formation_energy_eV": {"r²SCAN": 5.05, "HSE06": 5.0, "DD-PBE0": 5.11, "HISS": 5.41, "HSE06, relaxed": 5.0}}, {"charge": "−1", "starting_structures": "62, of which 32 gave electrons to the conduction band, 4 went to another place or bonding and 1 trapped their charge elsewhere in the film", "hydrogen_is": "H on metal", "hydrogen": [{"nearest_O_Å": 2.433, "its_metals": "Ga at 1.61 Å (4 O), Zn at 1.87 Å (4 O)", "Bader_charge_e": -0.46}], "trapped_electrons": {"of_the_highest_filled_level": "Ga with 3 O has 23% (and gains 0.72 e), Zn with 3 O has 22% (and gains 0.52 e)", "closest_of_those_metals": "Ga–Zn at 2.40 Å, against 2.90 in the perfect film"}, "from_the_chosen_site_Å": 2.46, "film's_change": {"furthest_move": "Ga by 1.15 Å", "move_over_0.5_Å": "1 Ga, 3 O and 1 Zn", "bonds_broken": "2 Ga–O and 2 Zn–O", "bonds_made": "1 Ga–O and 2 Zn–O"}, "atoms_within_3.5_Å_xyz": "H 0.00 0.00 0.00; Ga 1.56 -0.39 0.04; Zn -1.82 -0.38 -0.20; Ga -0.03 1.67 -1.53; O 1.12 -1.35 1.69; O -1.39 0.52 -1.97; O 1.68 1.01 -1.49; O -1.79 -0.44 1.73; O -0.57 2.57 0.00; O 1.96 -1.64 -1.30; Zn -0.76 -2.08 1.97; O -1.82 -2.30 -0.63; Ga 1.03 3.01 0.87; O 3.39 -0.15 0.58", "H's_wavenumbers_cm⁻¹": [1784, 1014, 595], "trapped_electrons'_Kohn–Sham_level_eV": {"r²SCAN": -0.91, "HSE06": -1.65, "DD-PBE0": -2.83, "HISS": -2.28, "HSE06, relaxed": -1.65}, "formation_energy_eV": {"r²SCAN": 4.73, "HSE06": 4.36, "DD-PBE0": 3.89, "HISS": 4.32, "HSE06, relaxed": 4.33}, "of_which_the_images'_correction_in_r²SCAN_eV": 0.1, "to_add_for_a_free_energy_eV": {"for its O, against 0.2 bar of O₂": {"100 °C": -0.39}, "for its H, against 0.05 bar of H₂": {"100 °C": 0.33}, "note": "Those two gases can't be in equilibrium together. In H₂, water sets a far lower potential for O, which wasn't calculated."}}], "level_(+1/−1)_from_the_conduction_edge_eV": {"r²SCAN": 0.69, "HSE06": 0.45, "DD-PBE0": -0.09, "HISS": 0.12, "HSE06, relaxed": 0.42}, "stable_charge_at_the_conduction_edge,_before_any_hop": {"r²SCAN": "+1", "HSE06": "+1", "DD-PBE0": "−1", "HISS": "+1", "HSE06, relaxed": "+1"}, "those_methods_agree_on_it": false, "formation_energy_of_this_site's_vacancy_with_no_H,_before_any_settling_elsewhere,_by_charge_eV": {"+2": {"r²SCAN": 4.1, "HSE06": 4.4, "DD-PBE0": 5.57, "HISS": 5.43, "HSE06, relaxed": 4.44}, "0": {"r²SCAN": 3.89, "HSE06": 3.71, "DD-PBE0": 3.84, "HISS": 4.12, "HSE06, relaxed": 3.71}}, "energy_of_filling_it_from_H₂,_for_each_H,_with_electrons_at_the_conduction_edge_eV": {"from charge 0 to +1": {"r²SCAN": -0.53, "HSE06": -0.25, "DD-PBE0": 0.23, "HISS": -0.05, "HSE06, relaxed": -0.23}, "from charge +2 to +1": {"r²SCAN": -0.75, "HSE06": -0.94, "DD-PBE0": -1.5, "HISS": -1.36, "HSE06, relaxed": -0.96}}, "notes": ["At charge 0, in r²SCAN, the highest filled level lies over the conduction edge or within 0.6 eV of it, so in a larger cell the band may take its electrons."], "note_on_the_runs": "A run of rough relaxations has up to four, with the time of all and the steps of the longest.", "run_times": ["rough r²SCAN relaxations of a search, in our DFT code, 51 runs (168 atoms): 66 to 2,150 s each on 4 vCPUs (AMD EPYC, Intel Xeon).", "relaxations with a learned potential, and not DFT, 2 runs (168 atoms): 6 s each on one shared H100.", "r²SCAN relaxation and single point, in our DFT code, 6 runs (168 atoms): 143 to 800 s each on 8 vCPUs (AMD EPYC, Intel Xeon).", "single points in HSE06, DD-PBE0, HISS, with the search for lower states, in our DFT code, 4 runs (168 atoms): 39 to 159 s each on one H100.", "HSE06 relaxation and single point, in our DFT code, 4 runs (168 atoms): 20 to 71 s each on one H100.", "r²SCAN force constants by finite differences, in our DFT code, 3 runs (168 atoms): 152 to 227 s each on 8 vCPUs (AMD EPYC).", "the molecule O₂ in each method, in our DFT code (2 atoms): 43 s on one H200.", "the molecule H₂ in each method, in our DFT code (2 atoms): 56 s on one H200.", "single points in r²SCAN, HSE06, DD-PBE0, HISS, with the search for lower states, in our DFT code (168 atoms): 125 s on one H100.", "single points in HSE06, with the search for lower states, in our DFT code (168 atoms): 35 s on one H100."]}